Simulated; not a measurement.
{"material": "Hf0.25Zr0.75O2 with uncompensated vacancies on 4.69% of the O sites, stress-free", "wanted": "its permittivity, stiffness and piezoelectric constants", "series": ["Hf0.25Zr0.75O2 with n uncompensated anion vacancies, in a cell of 32 formula units, stress-free: the number n changes", "Fluorite oxides with 3 uncompensated anion vacancies, in a cell of 32 formula units, stress-free: the host changes"], "method": "Plane-wave PAW DFT in our DFT code, at 0 K, in a neutral periodic cell of 32 formula units, Zr24Hf8O61, with a smooth cutoff centred at 570 eV (510 in HSE06). Structures were searched with the learned potential PET-MAD, and relaxed on the forces of r²SCAN+rVV10. The cations are in one fixed quasi-random arrangement. Vacancies and guest anions are on the lowest sites that a search of each stress-free phase found. The search for the tetragonal phase leans against forms in which Hf and Zr lose their eighth bond, so such a form can lie lower. The cell's edges are relaxed and its angles held, but for the monoclinic one. Values in r²SCAN, PBEsol, LDA and HSE06 are each relaxed again in that functional, on its own lattice. Gaps are between the last filled and the first empty level on four k-points that include Γ, after a search for lower electronic states. Optical permittivities and Born charges are by perturbation theory, on k-points that our DFT code refines. The ions' harmonic response, the stiffness and the Berry phases are by finite differences on the k-point (¼, ¼, ¼), and in HSE06 on those four points.", "definitions": "Permittivities are relative and at fixed strain, stiffnesses are at fixed field, and piezoelectric constants are the proper ones. All are those of one domain, with no part from moving walls, hopping defects or a change of phase. Axes 1, 2 and 3 are x, y and z, which lie along or near each cell's a, b and c. In the polar phase a is the long axis, and c points along the polarisation as counted from the fluorite structure. The tetragonal phase has a cell like the fluorite's, and its fourfold axis is that of its largest shift, which is usually a. d33f is along c, with the plane across it clamped. A mean is a third of the trace. The effective polar frequency is that at which one vibration with all the Born charges' strength would give the ions' part of the permittivity. The shifts are means along axis 3, for a field or a strain along it, and linearity is tested only there. Coordinations are Hoppe's effective ones.", "known_errors": ["Mean errors of r²SCAN+rVV10 against measurements at room temperature, with marks that were set beforehand: monoclinic and polar fluorites' static permittivity, 17% on 4 values (mark 25%); bulk yttria-stabilised zirconia's static permittivity, 21% on 4 values (mark 20%) and 44% on 1 change with doping, which misses; doped tetragonal and cubic films' static permittivity, 41% on 6 values (mark 25%), which misses; yttria-stabilised zirconia's optical permittivity, 9% on 1 value (mark 10%).", "For HfO2 and its alloys alone, the sizes were off by these amounts: static permittivity −31 to +145% (8 values).", "For ZrO2 and its alloys alone, the sizes were off by these amounts: static permittivity −11 to +27% (6 values); optical permittivity +9% (1 value).", "Laboratories differ by up to about half on these permittivities. Stiffnesses, piezoelectric constants, strained films and uncompensated vacancies weren't checked against measurements.", "Against denser k-meshes, in one or two doped cells, the semilocal permittivities, stiffnesses and e33 moved by 0.2% at most, and the shears' e by under 2%, but the one k-point splits tetragonal HfO2's two equal principal values by up to 6%.", "In 16 polar cells VASP, along our DFT code's patterns of shifts, differed on average by 2.9% in the ions' part of ε33, 3.7% in e33 and 0.6% in C33.", "In 3 doped hafnias, the standard deviation between two or three quasi-random arrangements was 0 to 2% in the monoclinic phase's mean static permittivity, 1 to 5% in the polar one's, 18 to 39% in the tetragonal one's and 7 to 43% in e33.", "In 5 doped zirconias, the standard deviation between two or three quasi-random arrangements was 0 to 1% in the monoclinic phase's mean static permittivity, 1 to 10% in the polar one's, 2 to 7% in the tetragonal one's and 3 to 32% in e33."], "phases": {"polar orthorhombic (Pca2₁)": {"mean_static_permittivity": {"r²SCAN+rVV10": 24.0, "r²SCAN": 24.6, "PBEsol": 25.2, "LDA": 23.7, "HSE06": 23.6}, "static_permittivity_11_22_33": {"r²SCAN+rVV10": [21.2, 25.5, 25.1], "r²SCAN": [21.7, 26.4, 25.8], "PBEsol": [22.6, 27.3, 25.6], "LDA": [21.4, 25.6, 24.1], "HSE06": [20.6, 25.2, 24.9]}, "mean_optical_permittivity": {"r²SCAN+rVV10": 5.63, "r²SCAN": 5.61, "PBEsol": 6.24, "LDA": 6.27, "HSE06": 5.16}, "e33_C_per_m2": {"r²SCAN+rVV10": -2.14, "r²SCAN": -1.93, "PBEsol": -2.03, "LDA": -2.29, "HSE06": -1.82}, "e31_C_per_m2": {"r²SCAN+rVV10": -1.4, "r²SCAN": -1.58, "PBEsol": -1.29, "LDA": -1.07, "HSE06": -1.65}, "e32_C_per_m2": {"r²SCAN+rVV10": -1.69, "r²SCAN": -1.67, "PBEsol": -1.59, "LDA": -1.56, "HSE06": -1.6}, "e15_C_per_m2": {"r²SCAN+rVV10": -0.21, "r²SCAN": -0.25, "PBEsol": -0.21, "LDA": -0.16, "HSE06": -0.26}, "e24_C_per_m2": {"r²SCAN+rVV10": 0.68, "r²SCAN": 0.68, "PBEsol": 0.73, "LDA": 0.73, "HSE06": 0.61}, "d33_pm_per_V": {"r²SCAN+rVV10": -5.4, "r²SCAN": -4.3, "PBEsol": -5.3, "LDA": -6.7, "HSE06": -3.7}, "d31_pm_per_V": {"r²SCAN+rVV10": -1.2, "r²SCAN": -2.3, "PBEsol": -1.0, "LDA": 0.3, "HSE06": -2.8}, "d32_pm_per_V": {"r²SCAN+rVV10": -2.4, "r²SCAN": -2.3, "PBEsol": -2.4, "LDA": -2.2, "HSE06": -2.0}, "d15_pm_per_V": {"r²SCAN+rVV10": -2.3, "r²SCAN": -2.9, "PBEsol": -2.5, "LDA": -1.7, "HSE06": -3.0}, "d24_pm_per_V": {"r²SCAN+rVV10": 7.6, "r²SCAN": 7.9, "PBEsol": 8.8, "LDA": 8.3, "HSE06": 6.7}, "d33f_pm_per_V": {"r²SCAN+rVV10": -6.65, "r²SCAN": -5.8, "PBEsol": -6.55, "LDA": -7.42, "HSE06": -5.18}, "C11_C22_C33_GPa": {"r²SCAN+rVV10": [372, 368, 323], "r²SCAN": [356, 369, 333], "PBEsol": [360, 353, 310], "LDA": [390, 369, 310], "HSE06": [356, 383, 351]}, "C23_C13_C12_GPa": {"r²SCAN+rVV10": [115, 109, 151], "r²SCAN": [116, 104, 142], "PBEsol": [114, 111, 149], "LDA": [120, 124, 167], "HSE06": [120, 102, 140]}, "C44_C55_C66_GPa": {"r²SCAN+rVV10": [89, 92, 130], "r²SCAN": [87, 86, 125], "PBEsol": [83, 87, 124], "LDA": [88, 96, 134], "HSE06": [91, 86, 126]}, "Hill_bulk_and_shear_moduli_GPa": {"r²SCAN+rVV10": [200, 107], "r²SCAN": [197, 105], "PBEsol": [196, 101], "LDA": [208, 106], "HSE06": [201, 107]}, "gap_eV": {"r²SCAN+rVV10": 1.55, "r²SCAN": 1.52, "PBEsol": 1.24, "LDA": 1.21, "HSE06": 2.14}, "lattice_constants_A": {"r²SCAN+rVV10": [5.258, 5.054, 5.043], "r²SCAN": [5.272, 5.065, 5.06], "PBEsol": [5.247, 5.045, 5.032], "LDA": [5.204, 5.009, 4.988], "HSE06": [5.257, 5.055, 5.053]}, "what_explains_them_in_r²SCAN+rVV10": {"volume_per_cation_site_A3": 33.5, "density_g_per_cm3": 7.115, "by_element": {"Hf": {"coordination": 6.7, "bond_A": 2.129, "bader_charge_e": 2.71, "mean_born_charge_e": 5.41, "shift_against_O_pm_per_MV_per_cm": 0.76, "shift_against_O_pm_per_percent_of_strain": -1.41}, "Zr": {"coordination": 6.3, "bond_A": 2.141, "bader_charge_e": 2.54, "mean_born_charge_e": 5.14, "shift_against_O_pm_per_MV_per_cm": 0.84, "shift_against_O_pm_per_percent_of_strain": -1.55}, "O": {"coordination": 3.4, "bond_A": 2.137, "bader_charge_e": -1.36, "mean_born_charge_e": -2.73}}, "largest_shear_stress_that_the_held_shape_leaves_GPa": 0.2, "anions'_mean_polar_shift_A": 0.315, "vacancies'_and_guest_anions'_sites": [{"what": "anion vacancy", "bonded_sites": ["Hf", "Zr", "Zr", "Zr"], "nearest_vacancy_A": 3.5}, {"what": "anion vacancy", "bonded_sites": ["Zr", "Zr", "Zr", "Zr"], "nearest_vacancy_A": 5.7}, {"what": "anion vacancy", "bonded_sites": ["Zr", "Zr", "Zr", "Zr"], "nearest_vacancy_A": 3.5}], "effective_polar_frequency_per_cm": 316, "ions'_part_of_the_permittivity_33": {"linear": 19.6, "between fields of ±1 MV/cm": 19.6}, "with_the_ions_clamped": {"e33_C_per_m2": 0.66, "C33_GPa": 402}, "ions'_part_of_e33_C_per_m2": {"linear": -2.8, "between strains of ±0.5%": -2.81}}}, "tetragonal (P4₂/nmc)": {"mean_static_permittivity": {"r²SCAN+rVV10": 53.2, "r²SCAN": 63.7, "PBEsol": 58.1, "LDA": 44.9, "HSE06": 55.6}, "static_permittivity's_principal_values": {"r²SCAN+rVV10": [18.6, 69.3, 71.8], "r²SCAN": [18.6, 83.4, 89.3], "PBEsol": [20.2, 75.0, 79.1], "LDA": [20.6, 55.5, 58.7], "HSE06": [18.6, 72.2, 76.0]}, "mean_optical_permittivity": {"r²SCAN+rVV10": 5.79, "r²SCAN": 5.74, "PBEsol": 6.46, "LDA": 6.63, "HSE06": 5.31}, "Hill_bulk_and_shear_moduli_GPa": {"r²SCAN+rVV10": [196, 72]}, "gap_eV": {"r²SCAN+rVV10": 0.98, "r²SCAN": 1.01, "PBEsol": 0.73, "LDA": 0.66, "HSE06": 1.54}, "lattice_constants_A": {"r²SCAN+rVV10": [5.177, 5.07, 5.063], "r²SCAN": [5.201, 5.081, 5.074], "PBEsol": [5.157, 5.061, 5.053], "LDA": [5.095, 5.022, 5.014], "HSE06": [5.18, 5.067, 5.06]}, "share_of_Hf_and_Zr_with_eight_bonds_of_those_that_vacancies_allow": {"r²SCAN+rVV10": 1.0, "r²SCAN": 1.0, "PBEsol": 1.0, "LDA": 1.0, "HSE06": 1.0}, "what_explains_them_in_r²SCAN+rVV10": {"volume_per_cation_site_A3": 33.22, "density_g_per_cm3": 7.175, "by_element": {"Hf": {"coordination": 6.6, "bond_A": 2.138, "bader_charge_e": 2.73, "mean_born_charge_e": 5.5, "shift_against_O_pm_per_MV_per_cm": 2.6}, "Zr": {"coordination": 6.4, "bond_A": 2.156, "bader_charge_e": 2.55, "mean_born_charge_e": 5.19, "shift_against_O_pm_per_MV_per_cm": 2.53}, "O": {"coordination": 3.4, "bond_A": 2.15, "bader_charge_e": -1.36, "mean_born_charge_e": -2.76}}, "largest_shear_stress_that_the_held_shape_leaves_GPa": 0.3, "anions'_mean_tetragonal_shift_along_a_b_c_A": [0.26, 0.0, 0.01], "vacancies'_and_guest_anions'_sites": [{"what": "anion vacancy", "bonded_sites": ["Hf", "Zr", "Zr", "Zr"], "nearest_vacancy_A": 4.4}, {"what": "anion vacancy", "bonded_sites": ["Zr", "Zr", "Zr", "Zr"], "nearest_vacancy_A": 2.6}, {"what": "anion vacancy", "bonded_sites": ["Zr", "Zr", "Zr", "Zr"], "nearest_vacancy_A": 2.6}], "effective_polar_frequency_per_cm": 197, "ions'_part_of_the_permittivity_33": {"linear": 63.4, "between fields of ±1 MV/cm": 63.2}}}, "monoclinic (P2₁/c)": {"mean_static_permittivity": {"r²SCAN+rVV10": 19.5, "r²SCAN": 19.7, "PBEsol": 20.6, "LDA": 19.8, "HSE06": 18.7}, "static_permittivity's_principal_values": {"r²SCAN+rVV10": [15.6, 20.6, 22.3], "r²SCAN": [15.9, 20.7, 22.6], "PBEsol": [16.4, 21.7, 23.8], "LDA": [15.7, 20.8, 22.8], "HSE06": [15.5, 19.4, 21.3]}, "mean_optical_permittivity": {"r²SCAN+rVV10": 5.62, "r²SCAN": 5.57, "PBEsol": 6.26, "LDA": 6.33, "HSE06": 5.09}, "Hill_bulk_and_shear_moduli_GPa": {"r²SCAN+rVV10": [157, 91]}, "gap_eV": {"r²SCAN+rVV10": 1.01, "r²SCAN": 1.0, "PBEsol": 0.67, "LDA": 0.63, "HSE06": 1.57}, "lattice_constants_A": {"r²SCAN+rVV10": [5.253, 5.11, 5.223], "r²SCAN": [5.3, 5.138, 5.216], "PBEsol": [5.262, 5.111, 5.206], "LDA": [5.202, 5.065, 5.177], "HSE06": [5.302, 5.14, 5.19]}, "what_explains_them_in_r²SCAN+rVV10": {"angles_deg": [90.0, 90.0, 98.9], "volume_per_cation_site_A3": 34.63, "density_g_per_cm3": 6.883, "by_element": {"Hf": {"coordination": 6.8, "bond_A": 2.13, "bader_charge_e": 2.72, "mean_born_charge_e": 5.41, "shift_against_O_pm_per_MV_per_cm": 0.52}, "Zr": {"coordination": 6.3, "bond_A": 2.136, "bader_charge_e": 2.53, "mean_born_charge_e": 5.02, "shift_against_O_pm_per_MV_per_cm": 0.53}, "O": {"coordination": 3.4, "bond_A": 2.135, "bader_charge_e": -1.35, "mean_born_charge_e": -2.68}}, "largest_shear_stress_that_the_held_shape_leaves_GPa": 0.2, "vacancies'_and_guest_anions'_sites": [{"what": "anion vacancy", "bonded_sites": ["Zr", "Zr", "Zr", "Zr"], "nearest_vacancy_A": 4.2}, {"what": "anion vacancy", "bonded_sites": ["Zr", "Zr", "Zr", "Zr"], "nearest_vacancy_A": 2.9}, {"what": "anion vacancy", "bonded_sites": ["Zr", "Zr", "Zr"], "nearest_vacancy_A": 2.9}], "effective_polar_frequency_per_cm": 356, "ions'_part_of_the_permittivity_33": {"linear": 14.6, "between fields of ±1 MV/cm": 14.6}}}}, "changes": {"from": "Hf0.25Zr0.75O2, stress-free", "the polar phase's mean static permittivity": {"r²SCAN+rVV10": 0.1, "r²SCAN": -0.1, "PBEsol": -0.1, "LDA": 0.1, "HSE06": -0.1, "methods_agree_on_the_sign": "too close to tell"}, "the polar phase's e33, in C/m²": {"r²SCAN+rVV10": -0.55, "r²SCAN": -0.5, "PBEsol": -0.53, "LDA": -0.6, "HSE06": -0.44, "methods_agree_on_the_sign": "yes"}, "the polar phase's d33 with its plane clamped, in pm/V": {"r²SCAN+rVV10": -2.5, "r²SCAN": -2.11, "PBEsol": -2.5, "LDA": -2.97, "HSE06": -1.75, "methods_agree_on_the_sign": "yes"}, "the tetragonal phase's mean static permittivity": {"r²SCAN+rVV10": -0.3, "r²SCAN": -1.5, "PBEsol": 1.5, "LDA": 2.1, "HSE06": -1.3, "methods_agree_on_the_sign": "no"}, "the monoclinic phase's mean static permittivity": {"r²SCAN+rVV10": 0.4, "r²SCAN": 0.2, "PBEsol": 0.6, "LDA": 0.8, "HSE06": 0.0, "methods_agree_on_the_sign": "too close to tell"}}, "r²SCAN+rVV10_structure_of_the_polar_phase": {"cell_A": [[10.516, 0.0, 0.0], [0.0, 10.107, 0.0], [0.0, 0.0, 10.086]], "fractional_positions": {"Hf": "0.9837 0.9897 0.0002; 0.0166 0.7588 0.2504; 0.7314 0.2557 0.4975; 0.5171 0.7599 0.7496; 0.5156 0.7577 0.2493; 0.4825 0.4912 0.0012; 0.2656 0.9908 0.2488; 0.2341 0.7587 0.0015", "Zr": "0.9850 0.9936 0.5005; 0.0156 0.7595 0.7505; 0.9861 0.4912 0.9998; 0.9858 0.4909 0.5050; 0.0119 0.2618 0.7519; 0.0171 0.2572 0.2506; 0.7668 0.9914 0.7516; 0.7662 0.9892 0.2489; 0.7342 0.7565 0.9997; 0.7347 0.7585 0.5006; 0.7662 0.4919 0.7481; 0.7671 0.4909 0.2511; 0.7338 0.2588 0.9993; 0.4838 0.9893 0.0001; 0.4838 0.9902 0.5001; 0.4843 0.4930 0.4969; 0.5164 0.2585 0.7489; 0.5160 0.2566 0.2476; 0.2654 0.9927 0.7513; 0.2337 0.7612 0.4995; 0.2689 0.4958 0.7487; 0.2641 0.4919 0.2515; 0.2320 0.2567 0.9983; 0.2345 0.2604 0.5008", "O": "0.8684 0.8540 0.8756; 0.8822 0.8559 0.6247; 0.8680 0.8546 0.3744; 0.8837 0.8536 0.1247; 0.9397 0.5857 0.8144; 0.8155 0.5855 0.5650; 0.9339 0.5888 0.3131; 0.8139 0.5851 0.0634; 0.8680 0.3532 0.8676; 0.8672 0.3548 0.3828; 0.8828 0.3529 0.1250; 0.9364 0.0859 0.8184; 0.8174 0.0933 0.5705; 0.9352 0.0885 0.3154; 0.8145 0.0863 0.0646; 0.6167 0.8949 0.8745; 0.6334 0.8954 0.6247; 0.6167 0.8927 0.3741; 0.6317 0.8924 0.1253; 0.6875 0.6656 0.8140; 0.5649 0.6631 0.5679; 0.6821 0.6588 0.3176; 0.5650 0.6596 0.0681; 0.6148 0.3951 0.8748; 0.6396 0.3905 0.6237; 0.6119 0.3904 0.3742; 0.6326 0.3952 0.1237; 0.6838 0.1615 0.8168; 0.5652 0.1597 0.5671; 0.6866 0.1596 0.3165; 0.5651 0.1608 0.0647; 0.3673 0.8531 0.8749; 0.3832 0.8555 0.6257; 0.3679 0.8550 0.3731; 0.3821 0.8531 0.1256; 0.4390 0.5893 0.8164; 0.3146 0.5905 0.5658; 0.4333 0.5868 0.3156; 0.3170 0.5895 0.0639; 0.3627 0.3586 0.8742; 0.3846 0.3542 0.6156; 0.3818 0.3555 0.1301; 0.4343 0.0897 0.8174; 0.3142 0.0884 0.5661; 0.4333 0.0897 0.3177; 0.3141 0.0846 0.0655; 0.1183 0.8950 0.8763; 0.1325 0.8977 0.6255; 0.1180 0.8983 0.3738; 0.1328 0.8944 0.1253; 0.1840 0.6587 0.8219; 0.0653 0.6652 0.5670; 0.1840 0.6648 0.3164; 0.0654 0.6624 0.0680; 0.1299 0.3973 0.6328; 0.1203 0.3957 0.3737; 0.1320 0.3964 0.1148; 0.1850 0.1664 0.8129; 0.0624 0.1677 0.5586; 0.1896 0.1646 0.3122; 0.0650 0.1580 0.0683"}}, "run_times": ["one phase's search with PET-MAD, and its r²SCAN+rVV10 relaxations in our DFT code, 3 runs (96 atoms): 59 to 86 s each on 4 vCPUs (AMD EPYC).", "r²SCAN+rVV10 single points in our DFT code with a vacancy on each distinct site, and relaxations with steps from PET-MAD, 9 runs (93 to 95 atoms): 2,105 to 2,633 s each on 4 vCPUs (AMD EPYC).", "r²SCAN+rVV10 relaxations and responses to fields and strains, for 3 phases, in our DFT code (93 atoms): 224 s on one H200.", "the phases relaxed again in r²SCAN, in our DFT code, with steps from PET-MAD (93 atoms): 518 s on 4 vCPUs (AMD EPYC).", "r²SCAN relaxations and responses to fields and strains, for 3 phases, in our DFT code (93 atoms): 126 s on one H200.", "the phases relaxed again in PBEsol, in our DFT code, with steps from PET-MAD (93 atoms): 307 s on 4 vCPUs (AMD EPYC).", "PBEsol relaxations and responses to fields and strains, for 3 phases, in our DFT code (93 atoms): 147 s on one H200.", "the phases relaxed again in LDA, in our DFT code, with steps from PET-MAD (93 atoms): 535 s on 4 vCPUs (AMD EPYC).", "LDA relaxations and responses to fields and strains, for 3 phases, in our DFT code (93 atoms): 79 s on one H200.", "HSE06 relaxations and responses to fields and strains, for 3 phases, in our DFT code (93 atoms): 470 s on one H200."]}